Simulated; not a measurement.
{"formula": "Ba6NiAg", "space_group": "P-31c", "property": "relaxed structure and formation energy", "method": {"name": "r²SCAN", "program": "dft", "known_error": "On magnetic metals in our tests, it missed measured formation enthalpies by 0.08 eV per atom and volumes by 2% on average. Its competing phases and elements may have used any of our builds. Put on one zero, their energies agreed within 0.13 meV per atom in nine of ten, but about one magnetic run in fifty ended in another state."}, "notes": ["A learned potential took the relaxation's first steps, and DFT finished it. No distortion of lower symmetry was looked for, except any that an order of spins or orbitals brings, so the crystal may be unstable against one.", "The hull is built from a list of measured and predicted phases of these elements, in the same method. Most of those were relaxed by a learned potential and then loosely by DFT, which in a few left the potential's cell as it was.", "In our tests the cohesive energies of 22 transition metals missed by 0.4 eV per atom on average, and a compound carries its elements' errors in proportion.", "The states at the Fermi level are averaged over about 0.1 eV.", "The formation energy is relative to bcc Ba, ferromagnetic fcc Ni and fcc Ag.", "Our list of phases has no other structure of this formula, so none was compared.", "r²SCAN can give a metal moments that are too large, or that the real one lacks, and can choose the wrong order."], "caution": "Some of these results are doubtful; see the notes after them.", "values": {"formation_energy_eV_per_atom": -0.038, "energy_above_hull_meV_per_atom": 32, "cohesive_energy_eV_per_atom": 2.51, "band_gap_eV": 0.0, "states_at_fermi_level_per_eV_per_atom": 0.7, "unenhanced_sommerfeld_coefficient_mJ_per_K2_per_mol_of_atoms": 1.65, "density_g_per_cm3": 3.94, "volume_Å3_per_atom": 52.21, "magnetic_order": "ferrimagnetic", "kind_of_order_is_decided_in_this_method": false, "net_moment_μB_per_formula_unit": 0.04, "dimensions_of_bonding": 3, "is_polar": false, "nearest_neighbours_Å": {"Ba–Ni": 3.12, "Ba–Ag": 3.37}, "neighbours": {"Ba": "1 Ni at 3.12 Å and 1 Ag at 3.37 Å (Ni–Ba–Ag 134°)", "Ni": "6 Ba at 3.12 Å [octahedron]", "Ag": "6 Ba at 3.37 Å [octahedron]"}, "energy_above_that_mixture_meV_per_atom": 32}, "structure": {"cell": {"a": 7.954, "c": 15.245}, "sites": [["Ba", "12i", 0.0005, 0.319, 0.6194], ["Ni", "2b", 0, 0, 0], ["Ag", "2c", "1/3", "2/3", 0.25]], "relaxed_in": "r²SCAN", "before_relaxation": {"source": "a calculated one from the Alexandria database", "space_group": "P-31c", "cell": {"a": 7.943, "c": 15.271}, "sites": [["Ba", "12i", 0.0034, 0.3209, 0.62], ["Ni", "2b", 0, 0, 0], ["Ag", "2c", "1/3", "2/3", 0.25]]}}, "notes_on_the_results": {"notes": ["Another order lies about as low in the rougher runs, and the net moment is small, so the kind of order isn't decided.", "A rougher run with slight opposed spins ended close enough in energy to parallel spins that those may not be the lowest, so the kind of order isn't decided.", "In its magnetic order, a distortion shifts atoms by up to 0.02 Å, which is averaged out in the structure that is given."]}, "run_times": {"relaxation_and_ground_state": ["The learned potential PET-OMat, first guess at the structure, which DFT may not use (16 atoms): 7 s on 4 vCPUs (Intel Xeon).", "r²SCAN single point, 2 runs (16 atoms): 20 s (75 k-points, light settings) and 65 s (18 k-points, spin-polarised) on 4 vCPUs (AMD EPYC).", "r²SCAN single point, 9 runs (spin-polarised, light settings): from 31 s (16 atoms, 75 k-points) to 8.7 min (32 atoms, 48 k-points) on 16 vCPUs (AMD EPYC), summing to 22 min.", "r²SCAN relaxation, 6 runs: from 19 s (16 atoms, 150 k-points, 2 steps) to 4.8 min (32 atoms, 75 k-points, spin-polarised, 4 steps) on 16 vCPUs (AMD EPYC), summing to 11 min.", "r²SCAN single point with band energies (32 atoms, 75 k-points, bands at 30 k-points, spin-polarised): 5.5 min on 16 vCPUs (AMD EPYC).", "Together these used 10 vCPU-hours."]}}